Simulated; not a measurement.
{"formula": "Ba5CaGa4", "space_group": "C2/m", "property": "a calculation that gave no result", "of": {"calculation": "small strains"}, "method": {"name": "small strains, for the crystal as relaxed in r²SCAN", "program": "The DFT code for the ground state"}, "caution": "The crystal's structure or ground state is in some doubt; see the notes after the results.", "structure": {"cell": {"a": 21.5, "b": 4.55, "c": 8.964, "beta": 112.12}, "sites": [["Ba", "2a", 0, 0, 0], ["Ba", "4i", 0.3085, 0, 0.8994], ["Ba", "4i", 0.3543, 0, 0.4665], ["Ca", "2c", 0, 0, 0.5], ["Ga", "4i", 0.124, 0, 0.8106], ["Ga", "4i", 0.4541, 0, 0.2418]], "relaxed_in": "r²SCAN", "starting_structure": "a calculated one from the Alexandria database"}, "ground_state": {"method": "r²SCAN", "program": "dft", "energy_above_hull_meV_per_atom": 57, "magnetic_order": "antiferromagnetic"}, "notes_on_the_results": {"notes": ["A strained cell's calculation didn't finish.", "The remaining notes are on the crystal's structure and ground state.", "Only some starts reach its moments, and DFT often gives such a metal moments that the real one lacks, so this one's may not be real."]}, "run_times": {"this_calculation": ["r²SCAN relaxation in a fixed cell for the elastic constants, 7 runs (10 atoms, 1,008 k-points, spin-polarised): from 5.2 min (4 steps) to 10 min (5 steps) on 16 vCPUs (Intel Xeon), summing to 52 min.", "r²SCAN relaxation in a fixed cell for the elastic constants, with its SCF unconverged, 14 runs (10 atoms, 1,008 k-points, spin-polarised): 20 to 77 min each on 16 vCPUs, summing to 11 h.", "r²SCAN relaxation in a fixed cell for the elastic constants, 7 runs (10 atoms, 1,008 k-points, spin-polarised): from 2.1 h (5 steps) to 4.3 h (6 steps) on 16 vCPUs (Intel Xeon), summing to 25 h.", "r²SCAN single point for the elastic constants (10 atoms, 1,008 k-points, spin-polarised): 6.5 min on 16 vCPUs (Intel Xeon).", "r²SCAN relaxation in a fixed cell for the elastic constants, unfinished (10 atoms, 1,008 k-points, spin-polarised): 5.0 h on 16 vCPUs (Intel Xeon).", "Together these used 667 vCPU-hours."]}}